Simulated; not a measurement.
{"formula": "CaIrP", "space_group": "P2_13", "property": "electric field gradients and quadrupole couplings", "method": {"name": "r²SCAN", "program": "dft", "known_error": "These runs use's own PAW data, which differ from the ground state's."}, "notes": ["The gradients are for atoms at rest. Vzz is the tensor's principal value of largest size. A coupling is the size of eQVzz/h, for the isotope's tabulated quadrupole moment Q (Stone, IAEA, INDC(NDS)-0833, 2021).", "Spin–orbit coupling is left out, which can move the gradients at and beside Ir. In our tests it moved some heavy elements' by next to nothing, and Bi's in Bi₂Se₃ by over half."], "caution": "Some of these results are doubtful; see the notes after them.", "structure": {"cell": {"a": 6.184}, "sites": [["Ca", "4a", 0.111, 0.111, 0.111], ["Ir", "4a", 0.4166, 0.4166, 0.4166], ["P", "4a", 0.8307, 0.8307, 0.8307]], "relaxed_in": "r²SCAN", "starting_structure": "a calculated one from the Alexandria database"}, "values": {"sites": {"Ca": {"Vzz_1e21_V_per_m2": 0.33, "asymmetry": 0.0, "isotope": "43Ca", "quadrupole_coupling_size_MHz": 0.325, "highest_NQR_line_MHz": 0.07}, "Ir": {"Vzz_1e21_V_per_m2": 29.5, "asymmetry": 0.0, "Vzz_axis": "along ⟨111⟩", "isotope": "191Ir", "quadrupole_coupling_size_MHz": 582, "highest_NQR_line_MHz": 291}, "P": {"Vzz_1e21_V_per_m2": 2.85, "asymmetry": 0.0}}}, "ground_state": {"method": "r²SCAN", "program": "dft", "energy_above_hull_meV_per_atom": 0, "magnetic_order": "none"}, "notes_on_the_results": {"notes": ["Among the atoms of Ir, Vzz lies along 4 different directions.", "By Löwdin's projections in the DFT code, Ir's d orbitals hold 8.20 electrons, and dxy + dx²−y² − (dxz + dyz)/2 − dz² is −0.40, with z along the axis of Vzz. These counts move charge from anions to cations, so they compare only between sites with like neighbours, and to about 0.03 electron. A positive imbalance makes Vzz more positive, but uneven p orbitals, which aren't counted, often outweigh it.", "The gradient at Ir is less sure than the known error says.", "At Ca and P, a coarser mesh of k-points may change the gradient by up to a quarter, or by 0.04 × 10²¹ V/m² where it is small."]}, "run_times": {"this_property": ["r²SCAN single point with electric field gradients (12 atoms, 864 k-points): 72 s on 4 vCPUs (Intel Xeon).", "r²SCAN single point with electric field gradients on a coarser k-mesh as a check (12 atoms, 432 k-points): 60 s on 4 vCPUs (Intel Xeon).", "r²SCAN single point (12 atoms, 432 k-points): 24 s on 4 vCPUs (AMD EPYC).", "Together these used 10 vCPU-minutes."]}}